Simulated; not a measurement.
{"material": "amorphous Si₆₆Na₃₄ oxide", "nominal_atomic_percent": {"Na": 13.65, "O": 59.84, "Si": 26.51}, "how_its_cells_were_made": "The learned potential PET-MAD-S 1.6 cooled 6 melts of about 102 atoms (starting temperature 3700 to 4400 K) at 80 to 96 K/ps, with its pressure corrected to DFT's, to 45% of their starting temperature, and then to 300 K in a few ps. VASP, in r²SCAN+rVV10 without spin, then relaxed each glass's atoms and volume at 0 K. Springs kept the hot anions from pairing. So fast a quench leaves more disorder than a real glass has, and the composition may really crystallise or unmix.", "cell": "Number 6 of 6. One cell's values scatter about the glass's.", "atoms_in_the_cell": {"Na": 14, "O": 61, "Si": 27}, "structure": {"method": "A learned potential's quench, last relaxed in r²SCAN+rVV10 by our DFT code.", "cubic_cell_side_angstrom": 11.389, "positions_angstrom": {"Na": [[10.26, 6.95, 11.29], [2.62, 3.31, 0.02], [4.66, 6.86, 5.41], [5.5, 2.38, 7.16], [7.73, 0.4, 5.6], [4.81, 9.96, 5.9], [5.04, 4.74, 9.23], [2.16, 6.82, 10.59], [3.12, 0.73, 2.51], [7.84, 2.68, 9.58], [9.34, 8.15, 7.58], [1.41, 8.77, 1.43], [3.92, 9.1, 2.32], [5.83, 3.72, 0.62]], "O": [[9.96, 8.5, 3.61], [7.27, 6.97, 6.92], [7.25, 9.17, 8.33], [0.95, 8.23, 8.42], [4.41, 3.24, 4.25], [9.89, 1.85, 2.64], [2.87, 10.4, 0.81], [2.44, 4.96, 3.9], [5.56, 1.17, 3.09], [7.78, 10.11, 3.88], [9.65, 10.66, 1.98], [6.71, 3.49, 2.96], [9.07, 3.93, 4.06], [8.03, 6.95, 0.07], [4.91, 8.17, 7.31], [1.74, 6.48, 6.78], [0.33, 5.59, 10.49], [1.09, 4.28, 8.3], [8.25, 4.57, 7.2], [10.49, 9.9, 8.86], [8.35, 0.12, 8.82], [8.84, 6.37, 9.15], [7.7, 0.94, 1.5], [3.23, 10.6, 4.17], [4.43, 5.02, 2.33], [11.25, 8.16, 5.97], [5.34, 1.12, 0.52], [10.75, 2.03, 5.05], [10.1, 0.28, 6.9], [1.08, 9.07, 3.85], [0.26, 6.49, 3.91], [1.71, 10.36, 9.64], [10.6, 5.87, 7.37], [10.85, 1.07, 9.21], [0.24, 8.59, 10.96], [0.47, 2.98, 10.59], [3.06, 7.21, 1.34], [5.68, 6.76, 1.09], [5.49, 8.62, 4.01], [9.89, 1.28, 0.14], [6.68, 2.25, 5.3], [5.58, 4.85, 7.02], [5.99, 10.29, 1.96], [5.93, 11.04, 9.8], [7.15, 4.66, 10.38], [7.1, 5.4, 4.87], [2.28, 9.07, 6.17], [6.23, 11.36, 7.16], [0.1, 3.88, 3.23], [1.07, 0.69, 0.03], [10.01, 10.97, 4.51], [9.99, 3.97, 9.09], [7.54, 8.24, 2.25], [5.53, 2.31, 9.54], [7.89, 5.66, 2.35], [3.45, 0.78, 10.22], [2.81, 2.88, 2.14], [0.99, 11.27, 5.49], [0.59, 4.47, 5.66], [3.91, 5.2, 11.15], [6.28, 6.97, 9.36]], "Si": [[3.47, 3.94, 3.09], [2.36, 11.16, 10.92], [7.49, 6.17, 10.12], [0.7, 5.24, 7.06], [0.14, 4.28, 9.67], [10.29, 2.93, 3.76], [9.37, 5.17, 8.18], [11.28, 1.48, 10.71], [0.49, 9.3, 9.58], [5.08, 0.98, 10.27], [5.85, 2.52, 4.01], [10.89, 0.48, 5.5], [4.15, 6.08, 1.09], [0.87, 4.97, 4.14], [6.96, 5.38, 6.51], [1.95, 10.08, 4.88], [9.34, 10.0, 3.43], [7.22, 6.86, 1.48], [9.29, 0.82, 1.57], [6.59, 9.24, 3.11], [6.16, 0.5, 1.76], [1.27, 8.03, 6.87], [6.29, 7.85, 7.96], [7.69, 4.62, 3.59], [9.92, 11.37, 8.48], [6.85, 10.77, 8.47], [11.32, 8.01, 4.33]]}}, "density": {"method": "The volume that VASP's r²SCAN+rVV10 gave after the learned potential's quench.", "known_error": "It was 4% from the measured density (root mean square) in 45 oxide glasses and dense films.", "g_per_cm3": 2.31}, "thermal_conductivity": {"method": "Calculated by the harmonic theory of Allen and Feldman, in r²SCAN+rVV10 without spin, by our plane-wave PAW DFT code. That relaxed the cell's atoms again at its volume, to 0.003 eV/Å, and found its force constants by perturbation theory, at 500 eV and Γ. They were interpolated to 4×4×4 wavevectors, with the long-ranged forces of the Born charges. A mode's diffusivity sums its couplings to the others by the heat flux, and we gave that sum's delta function a Gaussian's standard deviation of 1.3 meV, which is four spacings of the lower half of the modes. The modes have Bose–Einstein statistics, and the structure is frozen at every temperature. Anharmonicity, the long free paths of sound waves, any electrons' heat and a film's interfaces are left out.", "known_error": "It usually reads low, and it failed its check on films. For about 55 bulk oxide glasses at room temperature, it gave a median 0.8 of the measured value, and 0.65 to 1.1 for eight in ten. About a quarter of those were measured as diffusivities, which we multiplied by our own heat capacities. For 19 oxide and nitride films the median was 0.8 too, but that range was 0.5 to 1.6, and it predicted the changes between one laboratory's films no better than assuming none. In–Zn and In–Ga–Zn oxides read 0.45 to 0.75, and no oxide of Hf or Zr could be checked. Other temperatures are nearly unchecked, and the cold values can be much lower still, as Si₃N₄'s was at 100 K.", "cautions": ["Some of these results are doubtful; see the notes after them."], "at_300_k_w_per_m_k": 0.816, "along_x_y_and_z_at_300_k_w_per_m_k": [0.749, 0.854, 0.846], "by_temperature_w_per_m_k": {"100 K": 0.447, "150 K": 0.595, "200 K": 0.694, "250 K": 0.764, "300 K": 0.816, "400 K": 0.888, "500 K": 0.933, "600 K": 0.962}, "notes_on_the_results": {"cautions": ["In this cell, some interpolated modes away from Γ are imaginary, and are left out."]}}, "dielectric_response": {"method": "Perturbation theory in r²SCAN+rVV10 by our DFT code, on a shifted 2×2×2 mesh, with the ions' part from the harmonic modes at Γ. One soft mode can dominate that part in a cell.", "known_error": "These weren't themselves checked against measurements. In 356 oxide cells both constants were a median 2% above those of a method in VASP, whose static constant erred by about 25% against measured oxides. That one was 1.6 to 1.8 times too high for five of nine films with much La or Zr, and only 0.4 to 0.6 of the four highest measured constants, those of Nb₂O₅, SrTa₂O₆, LaLuO₃ and a bismuth borate.", "electronic_dielectric_constant": 2.18, "static_dielectric_constant": 5.27, "mean_born_charges_e": {"Na": 1.06, "O": -1.59, "Si": 3.05}}, "run_times": ["r²SCAN+rVV10 relaxation, perturbation theory with a field and Allen–Feldman sums in our DFT code (102 atoms): 488 s on 16 vCPUs (AMD EPYC)."]}